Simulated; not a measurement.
{"material": "Sm on AlN(000-1)", "family": "contacts to nitride semiconductors", "design": {"semiconductor": "AlN", "face": "(000-1)", "contact": "Sm"}, "name": "Sm on AlN(000-1)", "semiconductor": "AlN", "semiconductor_face": "(000-1)", "contact": "Sm", "contact_structure": "double hcp", "contact_space_group": "P6_3/mmc", "spin": "none, so any magnetic order is left out", "terminating_element": null, "segregated_element": null, "method": "Periodic cells of alternating semiconductor and contact, each with two interfaces and its own orientation of the contact, which takes the strain. The learned potential PET-MAD chose each cell's endings and arrangement. Our DFT code then relaxed all but the semiconductor's middle in r²SCAN (PAW, 480 eV). A barrier joins r²SCAN's Fermi level to the bulk's HSE06 band edges through the electrostatic potential in that middle, with spin–orbit coupling in the valence edge. It is the named face's, and the interface energy is the mean of that face's and the opposite one's. The interface energy is against the bulk semiconductor and the strained contact, whose strain energy is the learned potential's, at the chemical potentials given, which are in the middle of any range that is left free, and against the pure element for any added atoms. That with no reservoir has each cell at the potentials that favour it least, of those that the two crystals allow. A relaxation has settled once its forces are under 0.12 eV/Å and the next step promises under 0.03 eV, or once they are under 0.35 eV/Å and two steps have gained under 0.03 eV.", "check_against_measurements": {"summary": "This method failed its comparison with measurements on such contacts. Against published electron barriers of 13 contacts on GaN and AlN, it was 1.16 eV off (root mean square), though studies of n-type and p-type layers differ by more than that among themselves. Within one study, the difference between two contacts was 1.00 eV off, which is worse than the 0.42 eV of predicting none. AlGaN₂, BN, most compounds and interface energies are unchecked. That comparison came before the search was made to favour stoichiometric faces, and a rerun of most of its cases was still worse than predicting none. The calculated gaps of GaN and AlN are 3.15 and 5.61 eV, against a measured 3.43 (Liu et al., MRS Proceedings) and 6.02 (Physical Review B 82, 075208, 2010). So these values are this method's, and aren't known to be a real contact's.", "properties": {}}, "known_limit": "Where our DFT code holds a lanthanide's 4f shell in the core, it uses pslibrary's PAW files with an added f projector. That projector was set by agreement with VASP, so a repeat in VASP isn't wholly independent.", "notes": ["with one cell, the barrier is that of the arrangement found, and another search could give a different one", "on this polar face the barrier is rough, as the potential's slope in the semiconductor's middle is followed in a straight line to the face", "the 4f electrons of Sm are held in the core, as for a trivalent atom", "every interface is clean and at 0 K; the search lets the outer 3 to 4 Å of each crystal mix, which for a reactive metal can take up most or all of the contact, as that may be only 11 Å thick", "the search is short and can miss the lowest arrangement, and the barriers have no image lowering or band bending", "the k-mesh is shifted to leave out the zone's centre, so states at a band's very edge aren't sampled; a negative barrier means that the Fermi level lies in the band, and its size is rough", "VASP supplied the band edges' small steps from the k-mesh to the true extrema, and the spin–orbit shift", "the learned potential was given Y in place of Sm", "in choosing the cells, any more or less N than a stoichiometric face has was priced at whichever end of the semiconductor's range of chemical potentials favours it least", "the search could add or remove outer atoms, so the element that meets the contact needn't be the one that usually ends this face"], "caution": "Some of these results are doubtful; see the notes after them.", "electron_barrier_eV": 2.52, "hole_barrier_eV": 3.09, "hse06_band_gap_eV": 5.61, "interface_energy_J_per_m2": 0.23, "interface_energy_with_no_reservoir_J_per_m2": 1.41, "values_are": "means over the cells", "cells_without_a_result": 0, "barrier_standard_error_eV": 0.27, "barrier_standard_error_is": "from the 0.27 eV by which such a contact's cells usually scatter", "chemical_potentials_against_the_elements_eV": {"Al": -1.63, "N": -1.63, "Sm": 0.0}, "cells": [{"contact_face": "(0001)", "contact_strains_percent": [-1.8, -1.8], "area_angstrom2": 33.4, "formula": "Al36N39Sm15", "electron_barrier_eV": 2.52, "hole_barrier_eV": 3.09, "interface_energy_J_per_m2": 0.23, "rough_electron_barrier_at_the_opposite_face_eV": 1.09, "k_mesh": [6, 6, 1], "largest_force_eV_per_angstrom": 0.132, "relaxation_settled": true, "thickest_mixed_layer_angstrom": 0.0, "contact_atoms": 15, "contact_atoms_over_3.6_angstrom_from_the_semiconductors": 9, "structure_from_the_learned_potential": {"lattice_angstrom": [[6.212, 0.0, 0.0], [3.106, 5.38, 0.0], [-0.02, -1.829, 37.558]], "species": ["Sm", "Sm", "Sm", "Sm", "Sm", "Sm", "N", "N", "N", "Al", "Al", "Al", "N", "Al", "N", "N", "N", "Al", "Al", "Al", "Al", "N", "N", "N", "N", "Al", "Al", "Al", "Al", "N", "N", "N", "N", "Al", "Al", "Al", "Al", "N", "N", "N", "N", "Al", "Al", "Al", "Al", "N", "N", "N", "N", "Al", "Al", "Al", "Al", "N", "N", "N", "N", "Al", "Al", "Al", "Al", "N", "N", "N", "N", "Al", "Al", "Al", "Al", "N", "N", "N", "N", "Al", "Al", "Al", "Al", "N", "N", "N", "N", "Sm", "Sm", "Sm", "Sm", "Sm", "Sm", "Sm", "Sm", "Sm"], "cartesian_positions_angstrom": [[2.612, 2.702, -16.429], [5.678, 0.93, -16.427], [5.682, 4.473, -16.429], [7.766, 4.482, -13.178], [1.553, 0.896, -13.163], [4.659, 2.689, -12.724], [6.911, 2.687, -12.171], [3.536, 4.639, -12.172], [3.531, 0.739, -12.171], [7.601, 2.682, -10.358], [3.183, 0.146, -10.357], [3.196, 5.24, -10.358], [1.553, 0.896, -9.725], [4.661, 2.689, -9.533], [4.782, 0.851, -9.626], [6.191, 3.714, -9.625], [3.007, 3.502, -9.626], [1.553, 0.896, -7.804], [4.696, 0.812, -7.712], [3.016, 3.596, -7.713], [6.267, 3.66, -7.711], [4.66, 2.689, -7.33], [7.734, 2.669, -7.141], [3.106, 0.038, -7.141], [3.14, 5.36, -7.141], [0.017, -0.003, -5.244], [7.756, 2.677, -5.244], [6.207, 5.394, -5.244], [4.66, 2.69, -5.289], [4.667, 0.906, -4.707], [6.2, 3.587, -4.707], [1.553, 0.896, -4.669], [3.111, 3.574, -4.707], [4.659, 0.897, -2.781], [6.212, 3.586, -2.781], [1.553, 0.897, -2.781], [3.106, 3.586, -2.781], [0.0, 0.0, -2.193], [7.765, 2.69, -2.193], [6.212, 5.38, -2.193], [4.659, 2.69, -2.193], [0.0, 0.0, -0.294], [7.765, 2.69, -0.294], [6.212, 5.38, -0.294], [4.659, 2.69, -0.294], [4.659, 0.897, 0.294], [6.212, 3.586, 0.294], [1.553, 0.897, 0.294], [3.106, 3.586, 0.294], [4.659, 0.897, 2.193], [6.212, 3.586, 2.193], [1.553, 0.897, 2.193], [3.106, 3.586, 2.193], [0.0, 0.0, 2.781], [7.765, 2.69, 2.781], [6.212, 5.38, 2.781], [4.659, 2.69, 2.781], [-0.0, 0.001, 4.67], [7.766, 2.69, 4.67], [6.214, 5.38, 4.67], [4.66, 2.689, 4.67], [4.659, 0.896, 5.29], [6.212, 3.586, 5.283], [1.553, 0.896, 5.283], [3.107, 3.587, 5.283], [3.112, 3.591, 7.16], [6.206, 3.59, 7.16], [1.553, 0.89, 7.16], [4.658, 0.896, 7.173], [7.765, 2.69, 7.774], [4.659, 2.694, 7.791], [3.111, 5.378, 7.792], [6.207, 5.376, 7.793], [1.557, 2.694, 9.629], [4.659, 2.668, 9.666], [6.198, 0.014, 9.668], [3.12, 0.006, 9.669], [4.657, 0.894, 10.279], [3.11, 3.592, 10.379], [6.207, 3.585, 10.382], [1.555, 0.896, 10.385], [4.641, 4.448, 12.142], [7.738, 2.647, 12.416], [4.633, 0.853, 12.519], [3.605, 2.715, 15.256], [0.547, 0.856, 15.262], [6.675, 4.432, 15.266], [7.749, 2.667, 18.239], [4.642, 4.458, 18.242], [4.642, 0.873, 18.213]]}, "structure_relaxed_in_r2scan": {"lattice_angstrom": [[6.212, 0.0, 0.0], [3.106, 5.38, 0.0], [0.053, -1.917, 37.845]], "species": ["Sm", "Sm", "Sm", "Sm", "Sm", "Sm", "N", "N", "N", "Al", "Al", "Al", "N", "Al", "N", "N", "N", "Al", "Al", "Al", "Al", "N", "N", "N", "N", "Al", "Al", "Al", "Al", "N", "N", "N", "N", "Al", "Al", "Al", "Al", "N", "N", "N", "N", "Al", "Al", "Al", "Al", "N", "N", "N", "N", "Al", "Al", "Al", "Al", "N", "N", "N", "N", "Al", "Al", "Al", "Al", "N", "N", "N", "N", "Al", "Al", "Al", "Al", "N", "N", "N", "N", "Al", "Al", "Al", "Al", "N", "N", "N", "N", "Sm", "Sm", "Sm", "Sm", "Sm", "Sm", "Sm", "Sm", "Sm"], "cartesian_positions_angstrom": [[2.578, 2.781, -16.643], [5.617, 1.03, -16.632], [5.622, 4.538, -16.641], [7.766, 4.482, -13.315], [1.554, 0.896, -13.294], [4.66, 2.689, -12.864], [6.936, 2.688, -12.162], [3.524, 4.657, -12.161], [3.523, 0.716, -12.162], [7.604, 2.676, -10.385], [3.177, 0.145, -10.385], [3.198, 5.245, -10.385], [1.554, 0.896, -9.716], [4.659, 2.689, -9.68], [4.78, 0.856, -9.627], [6.187, 3.71, -9.627], [3.011, 3.502, -9.626], [1.553, 0.896, -7.818], [4.696, 0.832, -7.735], [3.032, 3.586, -7.734], [6.249, 3.65, -7.735], [4.659, 2.689, -7.272], [7.733, 2.674, -7.145], [3.109, 0.035, -7.145], [3.136, 5.359, -7.145], [0.013, -0.004, -5.256], [7.755, 2.68, -5.256], [6.209, 5.393, -5.256], [4.659, 2.69, -5.296], [4.667, 0.903, -4.694], [6.202, 3.59, -4.694], [1.553, 0.896, -4.667], [3.108, 3.576, -4.694], [4.659, 0.897, -2.781], [6.212, 3.586, -2.781], [1.553, 0.897, -2.781], [3.106, 3.586, -2.781], [0.0, 0.0, -2.193], [7.765, 2.69, -2.193], [6.212, 5.38, -2.193], [4.659, 2.69, -2.193], [0.0, 0.0, -0.294], [7.765, 2.69, -0.294], [6.212, 5.38, -0.294], [4.659, 2.69, -0.294], [4.659, 0.897, 0.294], [6.212, 3.586, 0.294], [1.553, 0.897, 0.294], [3.106, 3.586, 0.294], [4.659, 0.897, 2.193], [6.212, 3.586, 2.193], [1.553, 0.897, 2.193], [3.106, 3.586, 2.193], [0.0, 0.0, 2.781], [7.765, 2.69, 2.781], [6.212, 5.38, 2.781], [4.659, 2.69, 2.781], [-0.002, 0.001, 4.685], [7.765, 2.69, 4.686], [6.213, 5.38, 4.685], [4.659, 2.688, 4.685], [4.659, 0.897, 5.273], [6.21, 3.587, 5.264], [1.553, 0.895, 5.264], [3.107, 3.587, 5.265], [3.113, 3.591, 7.168], [6.204, 3.59, 7.168], [1.553, 0.889, 7.168], [4.658, 0.896, 7.187], [7.764, 2.69, 7.729], [4.659, 2.694, 7.758], [3.11, 5.378, 7.758], [6.207, 5.377, 7.758], [1.554, 2.691, 9.602], [4.659, 2.681, 9.674], [6.204, 0.006, 9.674], [3.112, 0.004, 9.674], [4.658, 0.896, 10.228], [3.099, 3.584, 10.309], [6.218, 3.582, 10.309], [1.553, 0.906, 10.309], [4.649, 4.475, 12.279], [7.747, 2.676, 12.421], [4.646, 0.883, 12.555], [3.603, 2.727, 15.363], [0.554, 0.873, 15.362], [6.684, 4.442, 15.363], [7.762, 2.666, 18.352], [4.654, 4.458, 18.356], [4.658, 0.869, 18.298]]}}], "notes_on_the_results": {"notes": ["in cell 1 the two interfaces together hold much more N than the semiconductor's formula gives, as the search could add and remove atoms; a real contact with less N to draw on could have another barrier", "the search could add or remove atoms at the chemical potentials given, as if from a reservoir, and the interface energy includes what that gained; had the two crystals been their only source, with pure elements left over, the same cells would give 1.41 J/m², or less if those elements reacted in turn"]}, "run_times": ["structure search with the learned potential PET-MAD (90 atoms): 459 s on 16 vCPUs (AMD EPYC).", "r²SCAN relaxation in our DFT code (90 atoms): 218 s on 16 vCPUs (AMD EPYC).", "r²SCAN single point in our DFT code (90 atoms): 256 s on 16 vCPUs (AMD EPYC)."]}